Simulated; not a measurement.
{"material": "amorphous SiO₂/largely crystalline HfO₂ with an oxide layer of 75% Y and 25% Gd", "family": "dipole layers between amorphous silica and largely crystalline hafnia", "design": {"dopant": "Y", "codopant": "Gd", "share": 25}, "added_cations_1e14_per_cm2": {"Gd": 1.81, "Y": 5.44}, "method": "Learned potentials made this structure. NEP89 quenched the two films, and PET-MAD relaxed them, and then, with every mass set to 25 u, melted the middle of the stack at 5000 K, held it at 3200 K for 4.5 ps, cooled it to 1400 K in 9 ps and then to 100 K, and relaxed it. r²SCAN in VASP at 420 eV (PAW, Γ point, dipole correction) then relaxed it for up to 12 steps, towards 0.12 eV/Å. Atoms tagged 0 stayed where the potentials put them, and those tagged 2 moved as one body. A threshold shift is the vacuum step of a blank, which is the same stack with a layer of HfO₂, less this stack's. The learned potential is poor for open 4f shells, so it melted Y in place of Gd, and only the DFT relaxation tells the two apart. There Gd is trivalent, with its 4f electrons held in the core, so their levels are left out of the gap. Our DFT code has no PAW file of Eu, Gd or Yb with 4f in the core, so VASP calculated these cells. The undoped ones are our DFT code's.", "check_against_measurements": "This method missed its check: for six elements, differences between mean shifts were 0.32 V off, where 0.25 was allowed and predicting no change gives 0.44. That supports a large change's direction, and not its size. The other quantities are unchecked. Measured with Gd alone, in other stacks: about −0.35 V from a cap of unknown dose, though +0.11 V without the gate's silicon overlayer (Caraveo-Frescas et al., Applied Physics Letters, 2012). Measured with Y alone, in other stacks: −0.14 V for 0.1 nm of its oxide, and −0.22 V for 0.7 nm (Zheng et al., IEEE Transactions on Electron Devices, 2022).", "limits": "There is no silicon channel, gate metal or fixed charge, and the layer was put at the interface by hand. The potentials have no explicit long-range electrostatics. PET-MAD's energies favour large dipoles more than r²SCAN's do, so it probably exaggerates differences between layers. The slab's free faces can set its gap. The melt's height is fixed by an assumed volume for each oxide, which the added thickness mostly repeats.", "note": "This is one small glass. Its step scatters from glass to glass by 0.6 to 1.2 V, depending on the layer, so only the mean of many is a prediction. A state's shares are of its weight inside VASP's PAW spheres, and another division would give other shares.", "zero_of_the_shifts": "The blank only adds HfO₂ to HfO₂, which should shift nothing, yet its vacuum step lies 0.26 ± 0.05 V from that of the stack with no layer, for an unknown cause. So the zero of these shifts is unsure by about that much, and those from the blank were mostly more negative than the measured ones.", "threshold_shift_of_all_cells_V": {"mean": -0.417, "standard_error": 0.066, "cells": 128, "mean_from_the_stack_with_no_layer": -0.152}, "r2SCAN": {"vacuum_step_hafnia_less_silica_eV": -1.534, "slab_gap_eV": 4.324, "highest_filled_state_shares": {"O": 0.93, "Si": 0.01, "Hf": 0.0, "Y": 0.05, "Gd": 0.01}, "lowest_empty_state_shares": {"O": 0.12, "Si": 0.0, "Hf": 0.86, "Y": 0.01, "Gd": 0.01}, "threshold_shift_V": -0.243, "largest_force_left_eV_per_angstrom": 0.1, "dopants": {"Gd": {"effective_coordination_number": 5.41, "oxygen_bond_angstrom": 2.293, "share_of_its_oxygens_on_Si": 0.45, "share_of_its_oxygens_on_Hf": 0.64}, "Y": {"effective_coordination_number": 5.62, "oxygen_bond_angstrom": 2.278, "share_of_its_oxygens_on_Si": 0.6, "share_of_its_oxygens_on_Hf": 0.52}}, "Si_O_Si_bridges": 40, "oxygens_on_one_Si": 16, "O_O_bonds": 0}, "structure_from_the_learned_potentials": {"cell_angstrom": [10.5, 10.5, 30.0], "elements": "O O Si O Si Si Si O O O O Si O O O O O O O Si O Si O Si O Si Si O O Si O Si O O O O O Si O O Si O Si Si O O Si O O O O Si Si O O O Si O Si O O O O O O O O Si O Si Si O O O O O Hf O O Hf Hf Hf O O Hf O O O O O Hf O O Hf Hf Hf Hf O O O O O Hf O Hf O O O Hf O O O O O O O Hf Hf Hf Hf Hf O Hf Hf O O O O O O Hf O O Hf O O O Hf O O Hf O O O Y O Y O O Y O O O Gd Y Gd Y O O Y O O O O", "tags": "10101110010010010110101010010010010000111011101000000100111001110110001011212111111121122221121212111121122121122222111111212111111121111221111111111111111111111111", "positions_angstrom": [[3.625, 1.357, 10.318], [4.858, 1.587, 7.946], [4.961, 6.856, 9.815], [4.294, 5.002, 7.024], [0.486, 4.268, 12.051], [3.424, 0.672, 11.788], [9.991, 6.183, 16.654], [9.667, 4.363, 6.428], [8.791, 8.791, 8.572], [0.279, 3.283, 13.314], [9.619, 6.216, 8.092], [8.195, 3.984, 7.049], [3.955, 1.609, 13.028], [8.882, 0.385, 5.477], [7.023, 5.058, 6.693], [9.984, 3.874, 10.784], [2.601, 3.229, 6.212], [7.003, 0.677, 14.744], [7.911, 2.179, 10.881], [2.325, 1.642, 6.313], [1.365, 7.83, 12.232], [7.65, 1.052, 6.323], [4.035, 5.957, 10.778], [9.894, 7.629, 8.828], [4.279, 9.782, 11.784], [5.708, 5.776, 7.281], [1.197, 8.036, 6.552], [10.369, 5.708, 12.567], [0.794, 8.129, 8.15], [0.125, 5.529, 6.998], [5.8, 7.944, 10.646], [8.999, 10.402, 8.578], [2.305, 1.253, 7.916], [4.638, 4.56, 15.976], [0.942, 1.291, 5.571], [7.701, 0.554, 7.875], [5.988, 5.991, 8.868], [3.509, 1.893, 8.823], [6.016, 8.387, 13.231], [7.036, 5.704, 13.579], [8.597, 0.554, 14.453], [0.524, 9.231, 5.7], [5.744, 9.1, 11.801], [6.559, 4.496, 12.548], [9.298, 8.014, 12.814], [8.339, 3.732, 8.646], [3.475, 5.239, 12.09], [3.242, 3.494, 8.833], [4.696, 9.592, 7.389], [5.389, 7.23, 6.619], [7.774, 2.646, 6.27], [4.857, 0.524, 6.688], [4.173, 8.086, 7.297], [7.354, 4.604, 11.121], [3.883, 7.493, 8.791], [3.593, 0.827, 5.704], [8.424, 3.61, 10.3], [3.222, 1.748, 15.675], [10.41, 7.289, 11.932], [1.544, 5.079, 7.658], [6.196, 0.616, 5.79], [8.868, 0.51, 12.833], [6.845, 10.248, 11.396], [10.021, 7.262, 10.374], [0.556, 6.672, 5.932], [9.207, 0.203, 10.153], [2.11, 4.401, 11.731], [10.387, 0.167, 6.057], [2.803, 8.039, 6.436], [2.924, 4.26, 7.428], [8.194, 0.644, 11.347], [10.269, 0.291, 7.668], [5.037, 2.813, 21.285], [8.526, 1.194, 21.727], [6.115, 4.585, 22.699], [5.646, 1.502, 16.718], [1.84, 6.332, 23.676], [5.076, 6.335, 21.256], [0.266, 7.501, 16.097], [1.725, 6.334, 19.933], [6.889, 2.746, 17.846], [0.288, 9.673, 16.627], [7.979, 1.014, 17.96], [8.508, 8.069, 21.752], [9.525, 1.083, 23.454], [3.211, 6.171, 13.385], [0.546, 1.076, 20.336], [6.114, 1.085, 22.706], [8.311, 2.833, 23.8], [3.17, 8.083, 23.637], [7.003, 6.338, 22.081], [0.065, 4.786, 16.053], [5.027, 6.452, 18.077], [1.84, 9.829, 23.679], [4.108, 8.093, 21.777], [7.004, 2.834, 22.081], [1.543, 2.88, 19.884], [8.309, 6.327, 23.796], [7.406, 4.699, 18.236], [7.769, 6.438, 20.055], [9.945, 2.891, 18.95], [0.493, 4.728, 20.229], [9.527, 4.583, 23.441], [4.54, 9.862, 17.599], [3.724, 1.379, 17.56], [3.166, 1.081, 23.627], [0.089, 2.825, 22.738], [8.075, 3.215, 16.273], [7.004, 9.835, 22.084], [8.49, 4.554, 21.679], [2.602, 6.365, 21.813], [8.309, 9.829, 23.807], [0.088, 6.331, 22.74], [0.088, 9.829, 22.749], [6.113, 8.085, 22.708], [0.8, 4.578, 24.514], [4.124, 4.579, 21.796], [4.06, 1.066, 21.738], [7.01, 6.604, 17.589], [8.898, 4.622, 19.681], [3.791, 4.681, 17.841], [7.592, 2.79, 19.961], [9.526, 8.083, 23.45], [8.955, 8.196, 19.735], [3.168, 4.585, 23.626], [3.151, 8.104, 19.877], [7.775, 8.35, 18.059], [2.534, 9.842, 21.759], [10.027, 9.8, 18.827], [8.467, 6.215, 15.959], [3.616, 8.05, 17.705], [5.058, 9.844, 21.227], [0.8, 1.083, 24.523], [9.039, 1.02, 19.724], [0.484, 7.952, 20.258], [7.017, 3.211, 13.433], [2.215, 3.167, 17.971], [1.839, 2.83, 23.674], [0.799, 8.078, 24.521], [7.816, 9.865, 20.217], [1.537, 9.796, 19.815], [3.144, 4.616, 19.963], [3.018, 1.012, 19.635], [2.535, 2.784, 21.753], [4.914, 6.366, 14.74], [1.86, 9.103, 17.891], [7.851, 7.8, 14.25], [6.297, 7.699, 15.994], [4.853, 3.033, 18.381], [8.797, 4.149, 14.499], [1.881, 0.473, 12.163], [8.868, 9.676, 15.416], [3.434, 7.612, 15.766], [10.393, 2.712, 16.845], [5.247, 2.26, 14.608], [1.602, 1.347, 14.038], [1.765, 7.753, 14.296], [9.716, 6.222, 18.286], [1.287, 9.8, 14.935], [6.714, 10.008, 16.775], [9.739, 1.595, 14.989], [0.958, 0.928, 17.141], [4.893, 4.44, 12.602], [2.374, 6.229, 18.038]]}, "structure_after_r2SCAN": {"cell_angstrom": [10.5, 10.5, 30.0], "elements": "O O Si O Si Si Si O O O O Si O O O O O O O Si O Si O Si O Si Si O O Si O Si O O O O O Si O O Si O Si Si O O Si O O O O Si Si O O O Si O Si O O O O O O O O Si O Si Si O O O O O Hf O O Hf Hf Hf O O Hf O O O O O Hf O O Hf Hf Hf Hf O O O O O Hf O Hf O O O Hf O O O O O O O Hf Hf Hf Hf Hf O Hf Hf O O O O O O Hf O O Hf O O O Hf O O Hf O O O Y O Y O O Y O O O Gd Y Gd Y O O Y O O O O", "tags": "10101110010010010110101010010010010000111011101000000100111001110110001011212111111121122221121212111121122121122222111111212111111121111221111111111111111111111111", "positions_angstrom": [[3.705, 1.384, 10.292], [4.858, 1.587, 7.946], [4.968, 6.856, 9.803], [4.294, 5.002, 7.024], [0.506, 4.222, 12.021], [3.48, 0.606, 11.68], [10.078, 6.648, 16.455], [9.667, 4.363, 6.428], [8.791, 8.791, 8.572], [0.262, 3.362, 13.377], [9.619, 6.216, 8.092], [8.195, 3.984, 7.049], [4.067, 1.488, 12.922], [8.882, 0.385, 5.477], [7.023, 5.058, 6.693], [10.015, 3.755, 10.776], [2.601, 3.229, 6.212], [7.155, 0.963, 14.595], [7.844, 2.217, 10.857], [2.325, 1.642, 6.313], [1.576, 7.662, 11.975], [7.65, 1.052, 6.323], [4.055, 5.977, 10.791], [9.894, 7.629, 8.828], [4.307, 9.718, 11.581], [5.708, 5.776, 7.281], [1.197, 8.036, 6.552], [10.362, 5.673, 12.423], [0.794, 8.129, 8.15], [0.125, 5.529, 6.998], [5.884, 7.923, 10.588], [8.999, 10.402, 8.578], [2.305, 1.253, 7.916], [5.027, 5.085, 15.898], [0.942, 1.291, 5.571], [7.701, 0.554, 7.875], [5.988, 5.991, 8.868], [3.509, 1.893, 8.823], [6.025, 8.496, 13.145], [7.079, 5.988, 13.362], [8.741, 0.72, 14.396], [0.524, 9.231, 5.7], [5.794, 9.122, 11.682], [6.628, 4.688, 12.448], [9.764, 8.005, 13.05], [8.339, 3.732, 8.646], [3.483, 5.246, 12.095], [3.242, 3.494, 8.833], [4.696, 9.592, 7.389], [5.389, 7.23, 6.619], [7.774, 2.646, 6.27], [4.857, 0.524, 6.688], [4.173, 8.086, 7.297], [7.422, 4.703, 11.02], [3.883, 7.493, 8.791], [3.593, 0.827, 5.704], [8.436, 3.619, 10.275], [3.308, 2.377, 15.37], [10.557, 7.255, 11.865], [1.544, 5.079, 7.658], [6.196, 0.616, 5.79], [9.007, 0.65, 12.774], [6.946, 10.248, 11.389], [9.921, 7.347, 10.402], [0.556, 6.672, 5.932], [9.25, 0.266, 10.131], [2.148, 4.325, 11.761], [10.387, 0.167, 6.057], [2.803, 8.039, 6.436], [2.924, 4.26, 7.428], [8.247, 0.716, 11.319], [10.269, 0.291, 7.668], [5.125, 3.272, 20.948], [8.599, 1.655, 21.374], [6.195, 5.042, 22.332], [5.687, 1.906, 16.417], [1.92, 6.788, 23.309], [5.158, 6.795, 20.93], [0.316, 7.994, 15.97], [1.788, 6.778, 19.613], [6.974, 3.149, 17.48], [0.402, 10.143, 16.362], [7.94, 1.396, 17.718], [8.581, 8.483, 21.394], [9.605, 1.539, 23.086], [3.204, 6.154, 13.389], [0.619, 1.511, 20.003], [6.193, 1.541, 22.339], [8.391, 3.289, 23.433], [3.25, 8.54, 23.27], [7.083, 6.794, 21.714], [0.204, 5.304, 15.789], [5.061, 6.924, 17.94], [1.92, 10.285, 23.312], [4.189, 8.552, 21.428], [7.084, 3.29, 21.714], [1.627, 3.304, 19.588], [8.389, 6.784, 23.429], [7.524, 5.088, 17.88], [7.821, 6.842, 19.7], [10.076, 3.3, 18.558], [0.589, 5.136, 19.915], [9.607, 5.04, 23.074], [4.509, 10.296, 17.284], [3.716, 1.833, 17.26], [3.246, 1.537, 23.26], [0.168, 3.282, 22.37], [8.382, 3.501, 16.02], [7.083, 10.291, 21.717], [8.578, 4.996, 21.321], [2.686, 6.82, 21.472], [8.389, 10.285, 23.44], [0.168, 6.787, 22.373], [0.167, 10.285, 22.382], [6.193, 8.541, 22.341], [0.88, 5.035, 24.146], [4.22, 5.04, 21.466], [4.146, 1.523, 21.377], [6.995, 6.981, 17.402], [9.006, 5.022, 19.335], [3.931, 5.121, 17.624], [7.71, 3.237, 19.607], [9.605, 8.54, 23.082], [9.05, 8.624, 19.398], [3.248, 5.041, 23.258], [3.224, 8.536, 19.558], [7.802, 8.725, 17.817], [2.622, 10.294, 21.406], [10.091, 10.265, 18.454], [8.544, 6.611, 15.766], [3.642, 8.457, 17.409], [5.148, 10.299, 20.866], [0.88, 1.54, 24.156], [9.109, 1.468, 19.386], [0.57, 8.424, 19.935], [7.188, 3.482, 13.366], [2.323, 3.652, 17.69], [1.919, 3.286, 23.307], [0.879, 8.534, 24.154], [7.939, 10.302, 19.896], [1.622, 10.247, 19.469], [3.247, 5.084, 19.657], [3.122, 1.497, 19.359], [2.623, 3.245, 21.415], [4.999, 6.771, 14.505], [1.887, 9.414, 17.625], [7.95, 8.115, 14.127], [6.342, 8.075, 15.801], [4.936, 3.436, 18.101], [8.859, 4.691, 14.358], [1.931, 0.457, 12.018], [8.875, 9.811, 15.287], [3.475, 7.961, 15.49], [10.801, 3.144, 16.486], [5.359, 2.489, 14.314], [1.776, 1.529, 13.851], [1.736, 7.972, 14.108], [9.837, 6.654, 18.082], [1.516, 10.037, 14.749], [6.71, 10.36, 16.6], [10.049, 1.425, 15.117], [1.457, 1.286, 17.004], [4.96, 4.461, 12.552], [2.444, 6.627, 17.74]]}, "run_times": ["melt and quench of 2 cells with the learned potential PET-MAD, 64 runs (164 atoms): 2,762 to 4,802 s each on 4 vCPUs (AMD EPYC, Intel Xeon).", "r²SCAN relaxation in VASP, 128 runs (164 atoms): 996 to 7,577 s each on 16 vCPUs (AMD EPYC, Intel Xeon).", "HSE06 single point in VASP, 4 runs (164 atoms): 1,537 to 2,194 s each on 16 vCPUs (AMD EPYC, Intel Xeon)."]}